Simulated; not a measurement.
{"material": "amorphous SiO₂/largely crystalline HfO₂ with an oxide layer of 75% Ta and 25% Li", "family": "dipole layers between amorphous silica and largely crystalline hafnia", "design": {"dopant": "Li", "codopant": "Ta", "share": 75}, "added_cations_1e14_per_cm2": {"Li": 1.81, "Ta": 5.44}, "method": "Learned potentials made this structure. NEP89 quenched the two films, and PET-MAD relaxed them, and then, with every mass set to 25 u, melted the middle of the stack at 5000 K, held it at 3200 K for 4.5 ps, cooled it to 1400 K in 9 ps and then to 100 K, and relaxed it. r²SCAN at 500 eV (PAW, Γ point, dipole correction) then relaxed it for up to 12 steps, towards 0.12 eV/Å. Atoms tagged 0 stayed where the potentials put them, and those tagged 2 moved as one body. The undoped stacks' and crystalline oxides' values were calculated beforehand in the DFT code, with the same PAW files. A threshold shift is the vacuum step of a blank, which is the same stack with a layer of HfO₂, less this stack's.", "check_against_measurements": "This method missed its check: for six elements, differences between mean shifts were 0.32 V off, where 0.25 was allowed and predicting no change gives 0.44. That supports a large change's direction, and not its size. The other quantities are unchecked. No measured shift was compared for Li.", "limits": "There is no silicon channel, gate metal or fixed charge, and the layer was put at the interface by hand. The potentials have no explicit long-range electrostatics. PET-MAD's energies favour large dipoles more than r²SCAN's do, so it probably exaggerates differences between layers. The slab's free faces can set its gap. The melt's height is fixed by an assumed volume for each oxide, which the added thickness mostly repeats.", "note": "This is one small glass. Its step scatters from glass to glass by 0.6 to 1.2 V, depending on the layer, so only the mean of many is a prediction. A state's shares are as the DFT code divides it among the atoms, and another division would give other shares.", "zero_of_the_shifts": "The blank only adds HfO₂ to HfO₂, which should shift nothing, yet its vacuum step lies 0.26 ± 0.05 V from that of the stack with no layer, for an unknown cause. So the zero of these shifts is unsure by about that much, and those from the blank were mostly more negative than the measured ones.", "threshold_shift_of_all_cells_V": {"mean": -0.517, "standard_error": 0.08, "cells": 126, "mean_from_the_stack_with_no_layer": -0.257}, "r2SCAN": {"vacuum_step_hafnia_less_silica_eV": -2.289, "slab_gap_eV": 3.76, "highest_filled_state_shares": {"O": 0.95, "Si": 0.0, "Hf": 0.03, "Ta": 0.01, "Li": 0.0}, "lowest_empty_state_shares": {"O": 0.35, "Si": 0.0, "Hf": 0.11, "Ta": 0.53, "Li": 0.0}, "threshold_shift_V": 0.431, "largest_force_left_eV_per_angstrom": 0.048, "dopants": {"Li": {"effective_coordination_number": 3.29, "oxygen_bond_angstrom": 2.022, "share_of_its_oxygens_on_Si": 0.43, "share_of_its_oxygens_on_Hf": 0.29}, "Ta": {"effective_coordination_number": 5.08, "oxygen_bond_angstrom": 1.943, "share_of_its_oxygens_on_Si": 0.22, "share_of_its_oxygens_on_Hf": 0.56}}, "Si_O_Si_bridges": 44, "oxygens_on_one_Si": 8, "O_O_bonds": 0}, "structure_from_the_learned_potentials": {"cell_angstrom": [10.5, 10.5, 29.0], "elements": "O O Si O Si O O O O O Si Si O O O O O O O Si O O Si O O O O O Si O O O O Si O Si O Si O O Si O O O Si O O O Si O Si Si Si Si Si O O O O O O O O O Si Si Si Si O Si O Si Hf O O O Hf Hf O O O O O O Hf Hf O O O O O O O O O O O O O O O Hf Hf O O Hf Hf O O Hf Hf O O O Hf O O Hf Hf Hf O Hf O O O O O Hf O O Hf Hf O Hf O O O O Hf Hf O O Hf Hf Ta Li Ta O O O O Li O O Ta O Ta O Ta Ta O O O O O O O O", "tags": "000100110111100000111011001101010000010101100100101111111100111110000000112212212121222121111221222222112111122221221122112121122211211112121112111111111111111111111111", "positions_angstrom": [[3.497, 2.172, 6.206], [4.709, 10.22, 8.533], [0.591, 2.062, 8.568], [7.422, 2.565, 8.982], [2.102, 1.363, 6.216], [1.678, 7.81, 5.108], [0.893, 1.982, 10.131], [6.459, 5.356, 13.862], [9.574, 1.588, 8.224], [8.44, 0.831, 10.617], [7.044, 3.98, 9.606], [9.636, 5.008, 11.307], [5.647, 3.854, 10.421], [1.025, 2.388, 5.551], [9.637, 4.157, 6.299], [4.038, 8.484, 5.76], [7.383, 0.137, 8.175], [5.687, 0.768, 6.366], [1.126, 0.654, 13.785], [6.771, 6.907, 13.5], [9.701, 6.481, 10.594], [10.448, 8.305, 8.841], [4.47, 2.853, 9.891], [8.288, 4.382, 10.572], [1.365, 6.654, 7.489], [8.922, 6.267, 7.92], [7.835, 7.987, 9.639], [2.58, 8.332, 9.642], [2.509, 8.99, 5.866], [7.328, 9.398, 11.852], [2.26, 10.498, 5.341], [3.017, 3.582, 10.017], [4.19, 7.248, 8.137], [8.236, 1.189, 9.043], [9.948, 6.637, 5.573], [6.011, 10.142, 7.507], [7.526, 5.428, 5.879], [4.155, 8.627, 9.176], [5.747, 3.474, 6.281], [3.811, 0.972, 13.328], [4.978, 2.168, 6.821], [6.737, 6.924, 11.869], [0.597, 4.414, 10.873], [4.911, 2.234, 8.464], [9.001, 5.64, 6.428], [5.663, 7.878, 14.172], [5.216, 6.1, 6.241], [1.629, 1.094, 7.765], [1.666, 3.211, 10.861], [0.963, 3.523, 7.928], [2.355, 1.682, 13.547], [9.225, 7.236, 9.226], [4.948, 1.765, 12.465], [5.584, 4.099, 14.3], [6.8, 8.202, 10.887], [5.283, 8.433, 10.326], [8.215, 7.376, 14.029], [4.48, 4.472, 15.404], [6.573, 4.87, 8.334], [2.074, 9.091, 7.419], [6.477, 1.266, 12.491], [4.436, 1.628, 10.942], [2.026, 2.698, 12.33], [4.935, 3.291, 13.051], [7.822, 0.418, 12.09], [6.244, 4.941, 6.727], [4.938, 7.596, 6.769], [1.471, 7.997, 8.414], [6.199, 8.6, 7.041], [1.042, 6.544, 5.89], [1.518, 5.007, 5.606], [0.704, 3.779, 6.326], [9.906, 8.887, 19.832], [4.583, 2.496, 19.727], [6.318, 6.436, 22.076], [9.818, 3.913, 21.887], [6.377, 3.641, 19.761], [8.068, 5.32, 22.369], [8.063, 9.2, 23.822], [7.936, 10.127, 20.019], [6.318, 3.911, 21.885], [5.552, 9.723, 17.838], [2.817, 6.435, 22.078], [9.9, 2.817, 14.786], [4.567, 5.321, 22.368], [1.066, 0.073, 22.354], [8.071, 6.761, 23.889], [2.362, 2.63, 14.829], [9.817, 1.192, 22.068], [1.232, 4.696, 16.215], [8.87, 7.418, 19.367], [8.099, 2.486, 19.944], [4.587, 4.991, 20.24], [4.565, 9.201, 23.826], [4.567, 6.76, 23.892], [1.126, 10.329, 20.222], [6.314, 9.164, 21.873], [4.566, 3.947, 23.838], [9.818, 6.438, 22.067], [4.565, 1.505, 23.883], [9.818, 9.167, 21.871], [6.318, 7.91, 23.459], [4.648, 6.348, 18.553], [4.54, 10.344, 20.178], [2.817, 9.161, 21.872], [8.015, 6.15, 18.088], [9.836, 3.785, 19.792], [9.855, 5.151, 18.341], [8.047, 7.695, 16.76], [1.066, 5.321, 22.367], [9.818, 7.908, 23.454], [1.068, 3.947, 23.839], [1.067, 1.504, 23.885], [6.338, 4.802, 18.152], [2.817, 7.91, 23.46], [2.816, 1.188, 22.067], [2.614, 2.318, 18.055], [4.389, 0.981, 18.36], [9.817, 2.654, 23.467], [6.317, 2.654, 23.465], [9.79, 9.488, 15.179], [2.844, 3.654, 19.802], [8.066, 3.947, 23.841], [0.736, 0.977, 16.528], [2.815, 3.911, 21.884], [4.424, 7.788, 20.072], [5.168, 7.041, 16.76], [4.565, 0.072, 22.353], [1.062, 6.76, 23.889], [6.317, 1.188, 22.071], [8.381, 1.079, 18.508], [1.189, 6.193, 18.214], [8.067, 1.505, 23.887], [2.745, 8.844, 19.726], [1.178, 5.004, 20.142], [1.043, 7.705, 19.771], [9.966, 2.322, 18.303], [1.066, 9.2, 23.825], [3.007, 3.572, 16.351], [8.067, 0.074, 22.354], [8.043, 4.966, 20.217], [2.638, 10.297, 18.241], [6.114, 8.975, 19.719], [2.817, 2.654, 23.463], [5.235, 8.68, 15.858], [8.527, 2.892, 13.409], [1.041, 1.078, 18.533], [3.012, 4.889, 18.135], [6.147, 10.417, 15.227], [6.479, 7.193, 19.01], [4.588, 1.911, 16.5], [2.029, 8.638, 16.628], [6.468, 1.732, 18.09], [6.695, 2.994, 14.888], [10.161, 0.885, 14.976], [8.908, 5.385, 15.954], [10.262, 4.785, 14.907], [9.506, 4.683, 12.904], [6.459, 1.511, 16.036], [9.45, 7.679, 15.482], [9.985, 10.265, 18.359], [2.87, 7.452, 18.138], [8.829, 0.827, 13.29], [0.232, 6.554, 14.451], [3.541, 9.113, 15.697], [1.146, 2.428, 20.015], [0.344, 7.478, 16.95], [8.326, 1.129, 16.419]]}, "structure_after_r2SCAN": {"cell_angstrom": [10.5, 10.5, 29.0], "elements": "O O Si O Si O O O O O Si Si O O O O O O O Si O O Si O O O O O Si O O O O Si O Si O Si O O Si O O O Si O O O Si O Si Si Si Si Si O O O O O O O O O Si Si Si Si O Si O Si Hf O O O Hf Hf O O O O O O Hf Hf O O O O O O O O O O O O O O O Hf Hf O O Hf Hf O O Hf Hf O O O Hf O O Hf Hf Hf O Hf O O O O O Hf O O Hf Hf O Hf O O O O Hf Hf O O Hf Hf Ta Li Ta O O O O Li O O Ta O Ta O Ta Ta O O O O O O O O", "tags": "000100110111100000111011001101010000010101100100101111111100111110000000112212212121222121111221222222112111122221221122112121122211211112121112111111111111111111111111", "positions_angstrom": [[3.497, 2.172, 6.206], [4.709, 10.22, 8.533], [0.591, 2.062, 8.568], [7.41, 2.551, 8.981], [2.102, 1.363, 6.216], [1.678, 7.81, 5.108], [0.893, 1.981, 10.128], [6.429, 5.182, 13.682], [9.574, 1.588, 8.224], [8.416, 0.788, 10.607], [7.023, 3.965, 9.596], [9.621, 4.989, 11.252], [5.638, 3.82, 10.428], [1.025, 2.388, 5.551], [9.637, 4.157, 6.299], [4.038, 8.484, 5.76], [7.383, 0.137, 8.175], [5.687, 0.768, 6.366], [1.018, 0.53, 13.569], [6.745, 6.732, 13.332], [9.673, 6.479, 10.584], [10.448, 8.305, 8.841], [4.444, 2.856, 9.869], [8.285, 4.363, 10.529], [1.365, 6.654, 7.489], [8.922, 6.267, 7.92], [7.824, 7.984, 9.57], [2.577, 8.335, 9.638], [2.509, 8.99, 5.866], [7.345, 9.275, 11.825], [2.26, 10.498, 5.341], [3.009, 3.614, 10.004], [4.19, 7.248, 8.137], [8.236, 1.189, 9.043], [9.948, 6.637, 5.573], [6.011, 10.142, 7.507], [7.526, 5.428, 5.879], [4.144, 8.633, 9.163], [5.747, 3.474, 6.281], [3.703, 0.794, 13.173], [4.978, 2.168, 6.821], [6.731, 6.79, 11.707], [0.596, 4.427, 10.842], [4.911, 2.234, 8.464], [9.001, 5.64, 6.428], [5.626, 7.699, 13.982], [5.216, 6.1, 6.241], [1.629, 1.094, 7.765], [1.66, 3.223, 10.836], [0.963, 3.523, 7.928], [2.272, 1.54, 13.413], [9.225, 7.239, 9.206], [4.85, 1.616, 12.363], [5.562, 3.942, 14.175], [6.789, 8.134, 10.815], [5.272, 8.429, 10.311], [8.186, 7.191, 13.878], [4.48, 4.314, 15.3], [6.573, 4.87, 8.334], [2.074, 9.091, 7.419], [6.37, 1.106, 12.384], [4.343, 1.577, 10.844], [2.0, 2.691, 12.306], [4.847, 3.124, 12.979], [7.754, 0.317, 12.029], [6.244, 4.941, 6.727], [4.938, 7.596, 6.769], [1.471, 7.997, 8.414], [6.199, 8.6, 7.041], [1.042, 6.544, 5.89], [1.518, 5.007, 5.606], [0.704, 3.779, 6.326], [9.89, 8.637, 19.617], [4.564, 2.25, 19.518], [6.3, 6.163, 21.867], [9.8, 3.64, 21.677], [6.356, 3.4, 19.55], [8.05, 5.048, 22.159], [8.046, 8.927, 23.613], [7.923, 9.878, 19.831], [6.3, 3.639, 21.675], [5.544, 9.485, 17.649], [2.8, 6.163, 21.868], [9.919, 2.687, 14.662], [4.55, 5.049, 22.159], [1.048, -0.2, 22.145], [8.053, 6.488, 23.679], [2.315, 2.388, 14.76], [9.799, 0.92, 21.859], [1.235, 4.552, 16.07], [8.849, 7.174, 19.175], [8.073, 2.239, 19.759], [4.581, 4.742, 20.036], [4.547, 8.928, 23.617], [4.55, 6.488, 23.682], [1.114, 10.083, 20.012], [6.297, 8.891, 21.663], [4.548, 3.674, 23.628], [9.8, 6.166, 21.857], [4.548, 1.232, 23.674], [9.8, 8.894, 21.661], [6.301, 7.638, 23.25], [4.627, 6.121, 18.345], [4.527, 10.097, 19.968], [2.8, 8.889, 21.663], [7.988, 5.925, 17.877], [9.81, 3.541, 19.586], [9.834, 4.92, 18.155], [8.006, 7.53, 16.6], [1.049, 5.048, 22.158], [9.8, 7.636, 23.244], [1.05, 3.674, 23.63], [1.049, 1.232, 23.676], [6.327, 4.552, 17.934], [2.8, 7.637, 23.25], [2.799, 0.915, 21.858], [2.602, 2.09, 17.862], [4.369, 0.748, 18.153], [9.8, 2.382, 23.257], [6.299, 2.381, 23.255], [9.758, 9.328, 14.997], [2.826, 3.408, 19.604], [8.048, 3.674, 23.631], [0.714, 0.765, 16.36], [2.798, 3.639, 21.674], [4.406, 7.551, 19.854], [5.174, 6.851, 16.577], [4.548, -0.201, 22.143], [1.045, 6.487, 23.679], [6.299, 0.916, 21.861], [8.363, 0.843, 18.33], [1.154, 5.971, 18.027], [8.049, 1.232, 23.678], [2.731, 8.603, 19.509], [1.157, 4.755, 19.944], [1.031, 7.464, 19.592], [9.941, 2.09, 18.122], [1.048, 8.927, 23.616], [3.003, 3.389, 16.204], [8.049, -0.198, 22.144], [8.015, 4.718, 20.007], [2.626, 10.067, 18.035], [6.109, 8.727, 19.515], [2.799, 2.381, 23.253], [5.23, 8.493, 15.679], [8.469, 2.809, 13.347], [1.024, 0.835, 18.332], [3.001, 4.667, 17.969], [6.149, 10.232, 15.059], [6.46, 6.934, 18.837], [4.599, 1.724, 16.318], [2.025, 8.387, 16.406], [6.458, 1.495, 17.89], [6.702, 2.85, 14.725], [10.099, 0.735, 14.825], [8.871, 5.215, 15.81], [10.246, 4.642, 14.774], [9.471, 4.592, 12.835], [6.461, 1.337, 15.846], [9.415, 7.529, 15.324], [9.958, 10.032, 18.164], [2.844, 7.225, 17.925], [8.712, 0.748, 13.258], [0.221, 6.424, 14.335], [3.542, 8.936, 15.521], [1.133, 2.18, 19.821], [0.291, 7.302, 16.82], [8.334, 0.961, 16.238]]}, "run_times": ["melt and quench of 2 cells with the learned potential PET-MAD, 64 runs (168 atoms): 2,199 to 11,601 s each on 4 vCPUs (AMD EPYC, Intel Xeon).", "r²SCAN relaxation, 127 runs (168 atoms): 124 to 690 s each on 16 vCPUs (AMD EPYC, Intel Xeon).", "HSE06 single point, 4 runs (168 atoms): 436 to 1,161 s each on 16 vCPUs (AMD EPYC, Intel Xeon)."]}